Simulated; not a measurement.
{"material": "P6₃/mmc Ru(10-10) on Pm-3m CoAl(110)", "family": "joints between two conductors", "design": {"substrate": "CoAl", "film": "Ru", "fit": 1}, "method": "One abrupt interface between two stoichiometric slabs in vacuum, at 0 K, with the film strained to the substrate. Indices are on the axes of each space group's standard setting. Each crystal was relaxed beforehand in r²SCAN+rVV10 in VASP. The learned potential PET-MAD ranked its faces and endings, and with D3 chose the arrangement, and but for magnetic metals and some other magnets set the film's thinning and inner displacements and each slab's far face, which DFT holds as they are. r²SCAN+rVV10 in our DFT code (PAW, 480 eV, dipole correction) relaxed up to 6 Å on each side of the interface, and the same atoms of each slab alone, for up to three pairs of endings. The values are those of the pair with the highest work of separation less the cost of its two cuts, which is the potential's less what the bare slabs gain in DFT.", "check_against_measurements": {"summary": "The works were compared with published values for 30 pairs. The 6 pairs of solid elements, whose values rest on estimated surface energies, were 0.27 J/m² off (root mean square), but the 24 of a metal on a carbide, nitride or boride, mostly measured as liquid drops and then raised by 28% (the median by which the solid metals' calculated surface energies exceed their liquids' measured surface tensions), were 1.3 J/m² too high on average, and their differences hardly beat predicting none (1.15 against 1.26 J/m²). The work functions of 41 faces, nearly all of elements, were 0.31 eV off, and 0.11 eV too low on average. Works between other compounds, and the distance, are unchecked. About a fifth of the library was added after this comparison: most of its magnets, ordered alloys and semimetals, every crystal of over 24 atoms, and those with Pr, Nd or a noble gas.", "properties": {"work of separation": {"bar": "missed, with an error in a change of 1.18 J/m², against a bar of 0.45 and 1.44 for predicting no change", "least_change_taken_as_resolved": "1.45 J/m²"}, "contact potential": {"bar": "missed, with an error in a change of 0.41 eV, against a bar of 0.30 and 0.82 for predicting no change", "least_change_taken_as_resolved": "0.45 eV"}}}, "warnings": ["Nothing tests how far the two crystals would react in time, or whether this interface could be grown. Other faces, endings or oxygen contents can give very different values."], "substrate": {"formula": "CoAl", "space_group": "Pm-3m", "lattice_lengths_A": [2.817, 2.817, 2.817], "face": "(110)", "cells_in_the_ending": 1, "outer_planes_before_relaxing": "CoAl, CoAl at 2.0 Å", "on_the_relaxed_bare_face": "each element's outermost atom lies at a depth of 0.0 Å for Al and 0.2 Å for Co", "bare_work_function_eV": 5.01}, "film": {"formula": "Ru", "space_group": "P6_3/mmc", "lattice_lengths_A": [2.699, 2.699, 4.267], "face": "(10-10)", "cells_in_the_ending": 1, "outer_planes_before_relaxing": "Ru, Ru at 0.8 Å, Ru at 2.3 Å", "note": "The lattice lengths are the unstrained crystal's, and the bare levels the strained film's.", "bare_work_function_eV": 4.86}, "fit": "6 cells of Ru(10-10) on 6 of CoAl(110), with [1-210] along [1-10], in 67.3 Å² and 132 atoms; the film is strained by −1.0% and −1.6% in the plane and +0.9% along its normal", "values": {"work_of_separation_J_per_m2": 4.6, "shortest_distance_across_A": 2.34, "contact_potential_eV": -0.14}, "standard_errors": {}, "definitions": {"work_of_separation_J_per_m2": "The energy to part the interface into two relaxed slabs, with the film still strained.", "shortest_distance_across_A": "The shortest distance between an atom of the substrate and one of the film.", "contact_potential_eV": "The film's work function less the substrate's, on the bare faces that join."}, "search": ["the learned potential PET-MAD, with D3's dispersion, relaxed 32 placings, and has a work of separation of 4.69 J/m² for this one", "CoAl ends, before relaxing and in one cell of its face, in CoAl, CoAl at 2.0 Å", "Ru ends, before relaxing and in one cell of its face, in Ru, Ru at 0.8 Å, Ru at 2.3 Å"], "other_endings": [], "bonding": "shortest distance across 2.34 Å (Ru–Co, the film's atom first); contacts within 1.17 times their covalent radii and 0.7 Å of both atoms' shortest: Ru–Co 23.8 per nm² at 2.34–3.16 Å, Ru–Al 16.3 per nm² at 2.35–2.92 Å", "structure": {"cell_A": [[0.0, 7.966, 0.0], [-8.45, 0.0, 0.0], [0.0, 0.0, 35.84]], "symbols": "Co Al Co Al Co Al Co Al Co Al Co Al Co Al Co Al Co Al Co Al Co Al Co Al Co Al Co Al Co Al Co Al Co Al Co Al Co Al Co Al Co Al Co Al Co Al Co Al Co Al Co Al Co Al Co Al Co Al Co Al Co Al Co Al Co Al Co Al Co Al Co Al Ru Ru Ru Ru Ru Ru Ru Ru Ru Ru Ru Ru Ru Ru Ru Ru Ru Ru Ru Ru Ru Ru Ru Ru Ru Ru Ru Ru Ru Ru Ru Ru Ru Ru Ru Ru Ru Ru Ru Ru Ru Ru Ru Ru Ru Ru Ru Ru Ru Ru Ru Ru Ru Ru Ru Ru Ru Ru Ru Ru", "substrate_atoms": 72, "positions_from_the_learned_potential_A": [[-5.63, 1.99, 7.06], [-4.22, 0.0, 6.9], [-5.63, 7.97, 9.0], [-4.22, 1.99, 8.95], [-5.63, 1.99, 10.95], [-4.23, 7.97, 10.94], [-5.63, 7.96, 12.93], [-4.22, 1.99, 12.91], [-5.62, 1.99, 14.86], [-4.22, 0.0, 14.92], [-5.62, 0.07, 16.85], [-4.23, 1.99, 17.07], [-5.63, 5.98, 7.06], [-4.22, 3.99, 6.9], [-5.63, 3.98, 9.0], [-4.22, 5.97, 8.95], [-5.63, 5.97, 10.95], [-4.23, 3.98, 10.94], [-5.63, 3.99, 12.93], [-4.23, 5.97, 12.93], [-5.6, 5.97, 14.93], [-4.22, 3.98, 14.91], [-5.61, 3.91, 16.85], [-4.23, 5.98, 17.16], [-2.82, 1.99, 7.06], [-1.41, 0.0, 6.9], [-2.82, 7.97, 9.0], [-1.41, 1.99, 8.95], [-2.82, 1.99, 10.95], [-1.41, 7.97, 10.94], [-2.82, 7.96, 12.93], [-1.42, 1.99, 12.92], [-2.83, 1.99, 14.86], [-1.41, 7.95, 14.94], [-2.83, 0.07, 16.86], [-1.34, 1.99, 16.75], [-2.82, 5.98, 7.06], [-1.41, 3.99, 6.9], [-2.82, 3.98, 9.0], [-1.41, 5.97, 8.95], [-2.82, 5.97, 10.95], [-1.41, 3.98, 10.94], [-2.82, 3.99, 12.93], [-1.41, 5.97, 12.94], [-2.84, 5.97, 14.93], [-1.41, 3.99, 14.94], [-2.84, 3.91, 16.86], [-1.42, 5.97, 16.87], [-8.45, 1.99, 7.06], [-7.04, 0.0, 6.9], [-8.45, 7.97, 9.0], [-7.04, 1.99, 8.95], [-8.45, 1.99, 10.95], [-7.04, 7.97, 10.94], [-8.45, 7.96, 12.94], [-7.03, 1.99, 12.92], [-0.0, 1.99, 14.84], [-7.05, 7.95, 14.94], [-8.45, 7.93, 17.08], [-7.11, 1.99, 16.75], [-8.45, 5.98, 7.06], [-7.04, 3.99, 6.9], [-8.45, 3.98, 9.0], [-7.04, 5.97, 8.95], [-8.45, 5.97, 10.95], [-7.04, 3.98, 10.94], [-0.0, 3.99, 12.94], [-7.04, 5.97, 12.94], [-0.0, 5.97, 14.91], [-7.05, 3.99, 14.94], [-0.0, 4.02, 17.08], [-7.03, 5.97, 16.87], [-8.44, 3.3, 28.94], [-2.1, 1.97, 28.25], [-8.43, 1.97, 26.72], [-2.1, 0.64, 25.93], [-8.44, 3.3, 24.36], [-2.1, 1.98, 23.57], [-8.44, 1.97, 22.02], [-2.09, 0.65, 21.23], [-8.44, 3.27, 19.66], [-2.21, 1.97, 18.91], [-4.21, 3.3, 28.94], [-6.32, 1.97, 28.25], [-4.21, 1.97, 26.72], [-6.32, 0.64, 25.93], [-4.21, 3.3, 24.36], [-6.32, 1.97, 23.57], [-4.21, 1.97, 21.95], [-6.33, 0.65, 21.23], [-4.21, 3.36, 19.66], [-6.22, 1.97, 18.91], [-8.44, 5.95, 28.94], [-2.1, 4.63, 28.25], [-8.43, 4.63, 26.72], [-2.1, 3.3, 25.93], [-8.44, 5.96, 24.36], [-2.09, 4.63, 23.58], [-8.44, 4.62, 21.98], [-2.1, 3.3, 21.23], [-8.44, 5.96, 19.69], [-2.04, 4.63, 18.96], [-4.21, 5.95, 28.94], [-6.32, 4.63, 28.25], [-4.21, 4.63, 26.72], [-6.32, 3.3, 25.93], [-4.21, 5.96, 24.36], [-6.33, 4.63, 23.58], [-4.21, 4.62, 22.01], [-6.33, 3.3, 21.23], [-4.22, 5.95, 19.76], [-6.39, 4.63, 18.96], [-8.44, 0.64, 28.94], [-2.1, 7.28, 28.25], [-8.43, 7.28, 26.72], [-2.1, 5.96, 25.93], [-8.44, 0.65, 24.36], [-2.09, 7.29, 23.58], [-8.44, 7.29, 21.98], [-2.1, 5.96, 21.25], [-8.44, 0.68, 19.67], [-2.05, 7.29, 18.96], [-4.21, 0.64, 28.94], [-6.32, 7.28, 28.25], [-4.21, 7.28, 26.72], [-6.32, 5.96, 25.93], [-4.21, 0.65, 24.36], [-6.33, 7.29, 23.58], [-4.21, 7.29, 22.01], [-6.32, 5.96, 21.25], [-4.21, 0.59, 19.66], [-6.38, 7.29, 18.96]], "relaxed_positions_A": [[-5.63, 1.99, 7.06], [-4.22, 0.0, 6.9], [-5.63, 7.97, 9.0], [-4.22, 1.99, 8.95], [-5.63, 1.99, 10.95], [-4.23, 7.97, 10.94], [-5.63, 7.96, 12.94], [-4.22, 1.99, 12.93], [-5.62, 1.99, 14.9], [-4.22, 0.01, 14.93], [-5.62, 0.07, 16.88], [-4.22, 1.99, 17.13], [-5.63, 5.98, 7.06], [-4.22, 3.99, 6.9], [-5.63, 3.98, 9.0], [-4.22, 5.97, 8.95], [-5.63, 5.97, 10.95], [-4.23, 3.98, 10.94], [-5.63, 3.99, 12.94], [-4.22, 5.97, 12.94], [-5.6, 5.97, 14.96], [-4.22, 3.97, 14.93], [-5.61, 3.91, 16.88], [-4.22, 5.97, 17.21], [-2.82, 1.99, 7.06], [-1.41, 0.0, 6.9], [-2.82, 7.97, 9.0], [-1.41, 1.99, 8.95], [-2.82, 1.99, 10.95], [-1.41, 7.97, 10.94], [-2.82, 7.96, 12.94], [-1.42, 1.99, 12.93], [-2.82, 1.99, 14.9], [-1.4, 7.96, 14.95], [-2.83, 0.07, 16.88], [-1.32, 1.99, 16.79], [-2.82, 5.98, 7.06], [-1.41, 3.99, 6.9], [-2.82, 3.98, 9.0], [-1.41, 5.97, 8.95], [-2.82, 5.97, 10.95], [-1.41, 3.98, 10.94], [-2.82, 3.99, 12.94], [-1.41, 5.97, 12.95], [-2.85, 5.97, 14.96], [-1.4, 3.99, 14.95], [-2.83, 3.91, 16.88], [-1.43, 5.97, 16.89], [-8.45, 1.99, 7.06], [-7.04, 0.0, 6.9], [-8.45, 7.97, 9.0], [-7.04, 1.99, 8.95], [-8.45, 1.99, 10.95], [-7.04, 7.97, 10.94], [-8.45, 7.96, 12.95], [-7.03, 1.99, 12.93], [0.0, 1.99, 14.87], [-7.05, 7.96, 14.95], [-8.45, 7.88, 17.17], [-7.13, 1.99, 16.8], [-8.45, 5.98, 7.06], [-7.04, 3.99, 6.9], [-8.45, 3.98, 9.0], [-7.04, 5.97, 8.95], [-8.45, 5.97, 10.95], [-7.04, 3.98, 10.94], [0.0, 3.99, 12.95], [-7.03, 5.97, 12.95], [0.0, 5.97, 14.94], [-7.05, 3.99, 14.95], [0.0, 4.06, 17.17], [-7.02, 5.97, 16.89], [-8.45, 3.31, 28.99], [-2.11, 1.98, 28.29], [-8.44, 1.98, 26.77], [-2.11, 0.65, 25.98], [-8.44, 3.31, 24.4], [-2.11, 1.98, 23.6], [-8.44, 1.98, 22.05], [-2.1, 0.65, 21.25], [-8.44, 3.28, 19.68], [-2.24, 1.98, 18.96], [-4.22, 3.31, 28.99], [-6.33, 1.98, 28.29], [-4.22, 1.98, 26.77], [-6.33, 0.65, 25.98], [-4.22, 3.31, 24.4], [-6.33, 1.98, 23.6], [-4.22, 1.98, 22.01], [-6.34, 0.65, 21.25], [-4.22, 3.36, 19.7], [-6.2, 1.98, 18.96], [-8.45, 5.97, 28.99], [-2.11, 4.64, 28.29], [-8.44, 4.64, 26.77], [-2.11, 3.31, 25.98], [-8.44, 5.97, 24.4], [-2.1, 4.64, 23.61], [-8.44, 4.63, 22.01], [-2.1, 3.31, 21.25], [-8.44, 5.97, 19.68], [-2.07, 4.64, 18.97], [-4.22, 5.97, 28.99], [-6.33, 4.64, 28.29], [-4.22, 4.64, 26.77], [-6.33, 3.31, 25.98], [-4.22, 5.97, 24.4], [-6.34, 4.64, 23.61], [-4.22, 4.64, 22.05], [-6.34, 3.31, 21.25], [-4.22, 5.97, 19.81], [-6.37, 4.64, 18.97], [-8.45, 0.65, 28.99], [-2.11, 7.29, 28.29], [-8.44, 7.29, 26.77], [-2.11, 5.97, 25.98], [-8.44, 0.66, 24.4], [-2.1, 7.29, 23.61], [-8.44, 7.3, 22.01], [-2.09, 5.97, 21.26], [-8.44, 0.69, 19.68], [-2.07, 7.3, 18.97], [-4.22, 0.65, 28.99], [-6.33, 7.29, 28.29], [-4.22, 7.29, 26.77], [-6.33, 5.97, 25.98], [-4.22, 0.66, 24.4], [-6.34, 7.29, 23.61], [-4.22, 7.3, 22.05], [-6.35, 5.97, 21.26], [-4.22, 0.61, 19.7], [-6.37, 7.3, 18.97]], "largest_force_eV_per_A": 0.029}, "run_times": ["structure search with the learned potential PET-MAD and D3 (132 atoms): 184 s on 16 vCPUs (Intel Xeon).", "r²SCAN+rVV10 relaxation of a slab in our DFT code, 3 runs (60 to 132 atoms): 28 to 216 s each on 16 vCPUs (AMD EPYC, Intel Xeon).", "r²SCAN+rVV10 single point of a slab in our DFT code, 3 runs (60 to 132 atoms): 33 to 301 s each on 16 vCPUs (AMD EPYC)."]}